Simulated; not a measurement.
{"formula": "C4H12N12Na2O6", "space_group": "C2/m", "property": "refractive index and optical absorption", "method": {"name": "r²SCAN+rVV10 by independent particles, moved to HSE06's gap, without excitons, local fields, phonons or spin–orbit coupling", "program": "dft", "known_error": "In our tests on 54 crystals with direct gaps over 1.2 eV, it missed the refractive index measured below the gap by 3% on average, while Abbe numbers were about a quarter too high, and absorption near the edge was often only half the measured."}, "notes": ["Local fields, which are strong in a molecule or a molecular ion, would lower the index most along its bonds, and can halve the birefringence, though they hardly changed a carbonate's.", "The onsets share the error of HSE06's gap. In our tests on 150 semiconductors to which it gave 1 to 4 eV, HSE06 missed the measured gap by 0.3 eV on average, and was up to about 1 eV too narrow in ionic ones.", "The remaining notes are on the crystal's structure and ground state.", "The gap in r²SCAN+rVV10 is typically 20 to 30% too narrow, by our tests."], "caution": "Some of these results are doubtful; see the notes after them.", "structure": {"cell": {"a": 6.698, "b": 14.141, "c": 7.087, "beta": 86.78}, "sites": [["Na", "4g", 0, 0.2484, 0], ["C", "4h", 0, 0.0907, 0.5], ["C", "4h", 0, 0.1929, 0.5], ["O", "4i", 0.3551, 0, 0.2473], ["O", "8j", 0.2537, 0.1326, 0.9742], ["N", "8j", 0.0239, 0.334, 0.589], ["N", "8j", 0.0412, 0.246, 0.6495], ["N", "8j", 0.0918, 0.046, 0.6383], ["H", "8j", 0.0843, 0.4436, 0.697], ["H", "8j", 0.2166, 0.1062, 0.8538], ["H", "8j", 0.2158, 0.4212, 0.9471]], "relaxed_in": "r²SCAN+rVV10", "starting_structure": "a calculated one from the Materials Cloud three-dimensional crystals database, as copied in the data set Massive Atomic Diversity"}, "values": {"refractive_index_at_long_wavelengths": 1.71, "electronic_permittivity": 2.92, "refractive_index_at_589_nm": 1.76, "refractive_index_at_589_nm_by_polarisation": {"at 28° from a": 1.47, "at 24° from c": 1.76, "along b": 2.0}, "birefringence_at_long_wavelengths": 0.471, "birefringence_at_589_nm": 0.538, "abbe_number": 18, "onset_of_direct_absorption_at_1_per_μm_eV": 3.35, "onset_above_band_gap_eV": 0.01, "onset_of_direct_absorption_at_10_per_μm_eV": 3.84, "direct_absorption_at_589_nm_per_μm": 0, "efficiency_of_an_ideal_solar_cell_0.5_μm_thick_by_direct_absorption_percent": 0.8}, "ground_state": {"method": "r²SCAN+rVV10", "program": "dft", "energy_above_hull_meV_per_atom": 233, "magnetic_order": "none"}, "notes_on_the_results": {"notes": ["Every transition is moved up by 1.27 eV, which makes the least direct gap 3.35 eV, as in HSE06. That is also its band gap, to within 0.02 eV.", "The transition across r²SCAN+rVV10's least direct gap, at Γ, is weak: its Kane energy 2|p|²/m is 0.03 eV, as a mean over polarisations. The first transition at that point whose mean Kane energy is 1 eV or more lies 1.57 eV higher.", "Some polarisation reaches 1 per μm at 3.35 eV, but from 3.49 to 3.79 eV none does, and only at 3.86 eV do they all. The first polarisation lies at 38° from a and the last at 43° from a, 5° apart. In between, the strongest absorption falls back to 0.00 per μm, at 3.61 eV.", "Up to 10 eV, the mean ε₂, smoothed by 0.1 eV, has 5 peaks, of which the lowest in energy and the most prominent are 1.2 at 3.9 eV, 6.6 at 4.7 eV, 1.7 at 7.0 eV and 2.5 at 8.3 eV.", "A weaker band lies below the main absorption, and the onset at 1 per μm may be either's."]}, "run_times": {"this_property": ["HSE06 single point with band energies (36 atoms, 36 k-points, bands at 5 k-points): 33 s on 16 vCPUs (AMD EPYC).", "r²SCAN+rVV10 single point with independent-particle optics, 2 runs (36 atoms, 48 k-points): 18 s (1 k-point for the optics, 47 empty bands) and 3.0 min (84 empty bands, k·p interpolation between the k-points) on 16 vCPUs (AMD EPYC).", "Together these used 61 vCPU-minutes."]}}